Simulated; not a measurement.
{"formula": "HgI2", "space_group": "P4_2/nmc", "property": "refractive index and optical absorption", "method": {"name": "r²SCAN+rVV10 by independent particles, moved to HSE06's gap, without excitons, local fields, phonons or spin–orbit coupling", "program": "dft", "known_error": "In our tests on 54 crystals with direct gaps over 1.2 eV, it missed the refractive index measured below the gap by 3% on average, while Abbe numbers were about a quarter too high, and absorption near the edge was often only half the measured."}, "notes": ["Local fields would lower the index and the absorption most for light polarised perpendicular to its layers. In our tests on four layered semiconductors, that index less the one within the layers was 0.2 to 0.6 too high, so a large birefringence may be half the real one, and a small one many times too small or of the wrong sign. If p, d or f levels of Hg and I form a band edge, spin–orbit coupling mixes them, which can shrink the spread between polarisations.", "The onsets share the error of HSE06's gap. In our tests on 150 semiconductors to which it gave 1 to 4 eV, HSE06 missed the measured gap by 0.3 eV on average, and was up to about 1 eV too narrow in ionic ones.", "The remaining notes are on the crystal's structure and ground state.", "The gap of a halide in r²SCAN+rVV10 is typically 25 to 35% too narrow, by our tests.", "With spin–orbit coupling a gap in r²SCAN+rVV10 is usually too narrow, so it needn't be nearer the real one than the gap without."], "caution": "Some of these results are doubtful; see the notes after them.", "values": {"refractive_index_at_long_wavelengths": 2.34, "electronic_permittivity": 5.48, "refractive_index_at_589_nm": 2.65, "refractive_index_at_589_nm_by_polarisation": {"across c": 2.66, "along c": 2.63}, "birefringence_at_long_wavelengths": 0.053, "birefringence_at_589_nm": 0.036, "abbe_number": null, "onset_of_direct_absorption_at_1_per_μm_eV": 2.09, "onset_above_band_gap_eV": 0.04, "onset_of_direct_absorption_at_10_per_μm_eV": 2.98, "direct_absorption_at_589_nm_per_μm": 1.1, "efficiency_of_an_ideal_solar_cell_0.5_μm_thick_by_direct_absorption_percent": 19.5}, "measured": ["Measured: refractive index 2.5 (at 589 nm).", "Measured: refractive index 2.748 (at 589 nm, in the basal plane, red form).", "Measured: refractive index 2.455 (at 589 nm, along c, red form).", "Measured: refractive index 2.748 (red tetragonal, at 589 nm, in the basal plane).", "Measured: size of the birefringence 0.293 (tetragonal, at 589 nm)."], "structure": {"origin_choice": 2, "cell": {"a": 4.4, "c": 12.468}, "sites": [["Hg", "2a", 0.75, 0.25, 0.75], ["I", "4d", 0.25, 0.25, 0.1085]], "relaxed_in": "r²SCAN+rVV10", "starting_structure": "a measured one from the Crystallography Open Database"}, "ground_state": {"method": "r²SCAN+rVV10", "program": "dft", "energy_above_hull_meV_per_atom": 0, "magnetic_order": "none"}, "notes_on_the_results": {"notes": ["Every transition is moved up by 0.59 eV, which makes the least direct gap 2.05 eV, as in HSE06. That is also its band gap.", "The transition across r²SCAN+rVV10's least direct gap, at Γ, is allowed: its Kane energy 2|p|²/m is 3.3 eV, as a mean over polarisations (4.9 across c and 0.00 along c). That is summed over the 2 transitions within about 0.03 eV of the lowest.", "Some polarisation reaches 1 per μm at 2.07 eV, and at 2.45 eV all of them do, a spread of 0.38 eV. By axis, it is first reached at 2.07 eV across c and 2.45 eV along c.", "Up to 9 eV, the mean ε₂, smoothed, has peaks of 7.5 at 3.8 eV, 1.7 at 6.0 eV, 7.0 at 7.2 eV and 5.9 at 8.7 eV.", "Light of 589 nm lies above the direct gap, so the index there is the real part of a complex one, which we haven't tested and which can change fast with the wavelength. The mean index rises by 0.2302 from 656 to 486 nm, for an Abbe number of 7.2, which doesn't count, since the crystal absorbs at or near those wavelengths.", "Sunlight (AM1.5G) offers 13.5 mA/cm² above the band gap of 2.05 eV, of which a film 500 nm thick on a mirror, with no reflection at its front, absorbs 12.1. With only the radiative loss of a perfect absorber with that gap, a film's efficiency would be 19.5%.", "Spin–orbit coupling, which is left out, narrows the least direct gap by 0.34 eV, and may move the onsets by as much. The absorption at 589 nm could then be much stronger. A solar cell's efficiency could be far from this one."]}, "run_times": {"this_property": ["HSE06 single point with band energies (6 atoms, 72 k-points, bands at 1 k-point): 80 s on 16 vCPUs (Intel Xeon).", "r²SCAN+rVV10 single point with independent-particle optics, 2 runs (6 atoms, 100 k-points): 10 s (1 k-point for the optics, 12 empty bands) and 79 s (41 empty bands) on 4 vCPUs (AMD EPYC).", "Together these used 27 vCPU-minutes."]}}